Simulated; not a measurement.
{"formula": "CaLaPd2Pt6B2", "space_group": "P6/mmm", "property": "relaxed structure and formation energy", "method": {"name": "r²SCAN", "program": "our DFT code", "known_error": "On alloys and other crystals with few anions or none in our tests, it missed measured formation enthalpies by 0.05 eV per atom and volumes by 1.5% on average. Its competing phases and elements may have used any of our builds. Put on one zero, their energies agreed within 0.13 meV per atom in nine of ten, but about one magnetic run in fifty ended in another state."}, "notes": ["A learned potential took the relaxation's first steps, and DFT finished it. No distortion of lower symmetry was looked for, except any that an order of spins or orbitals brings, so the crystal may be unstable against one.", "The values with spin–orbit coupling rest on a further run, with no atom moved. All the others leave it out. In our tests on six compounds, our DFT code and VASP differed by 0.01 eV per atom on average in the coupling's effect on the formation energy.", "The hull is built from a list of measured and predicted phases of these elements, in the same method. Most of those were relaxed by a learned potential and then loosely by DFT, which in a few left the potential's cell as it was.", "In our tests the cohesive energies of 22 transition metals missed by 0.4 eV per atom on average, and a compound carries its elements' errors in proportion.", "The states at the Fermi level are averaged over about 0.1 eV.", "Our list of phases has no other structure of this formula, so none was compared."], "values": {"formation_energy_eV_per_atom": -0.839, "energy_above_hull_meV_per_atom": 0, "cohesive_energy_eV_per_atom": 5.9, "band_gap_eV": 0.0, "states_at_fermi_level_per_eV_per_atom": 0.24, "unenhanced_sommerfeld_coefficient_mJ_per_K2_per_mol_of_atoms": 0.57, "density_g_per_cm3": 13.41, "volume_Å3_per_atom": 16.34, "magnetic_order": "none", "formation_energy_with_spin_orbit_eV_per_atom": -0.817, "band_gap_with_spin_orbit_eV": 0.0, "states_at_fermi_level_with_spin_orbit_per_eV_per_atom": 0.24, "dimensions_of_bonding": 3, "is_polar": false, "nearest_neighbours_Å": {"Pt–B": 2.18, "Pd–Pt": 2.78, "Ca–Pt": 3.12, "La–Pd": 3.15}, "neighbours": {"Ca": "12 Pt at 3.12 Å, 6 B at 3.15 Å and 2 La at 3.80 Å", "La": "6 Pd at 3.15 Å, 12 Pt at 3.57 Å and 2 Ca at 3.80 Å", "Pd": "6 Pt at 2.78 Å, 3 Pd at 3.15 Å and 3 La at 3.15 Å", "Pt": "2 B at 2.18 Å (93° apart), 5 Pt (4 at 2.73 and 1 at 3.00 Å), 2 Pd at 2.78 Å, 2 Ca at 3.12 Å and 2 La at 3.57 Å", "B": "6 Pt at 2.18 Å and 3 Ca at 3.15 Å"}, "lowest_mixture_of_other_formulas": [{"formula": "CaLaPt8B2", "space_group": "P6/mmm", "share_of_atoms": 0.6, "formation_energy_eV_per_atom": -0.851, "structure_is_from": "OQMD"}, {"formula": "LaPdPt3B", "space_group": "P6/mmm", "share_of_atoms": 0.2, "formation_energy_eV_per_atom": -0.872, "structure_is_from": "OQMD"}, {"formula": "Ca2Pd6B", "space_group": "Fm-3m", "share_of_atoms": 0.15, "formation_energy_eV_per_atom": -0.699, "structure_is_from": "Alexandria"}, {"formula": "Pd2B", "space_group": "Pnnm", "share_of_atoms": 0.05, "formation_energy_eV_per_atom": -0.277, "structure_is_from": "the Materials Project"}], "energy_above_that_mixture_meV_per_atom": -36}, "structure": {"cell": {"a": 5.461, "c": 7.591}, "sites": [["Ca", "1a", 0, 0, 0], ["La", "1b", 0, 0, 0.5], ["Pd", "2d", "1/3", "2/3", 0.5], ["Pt", "6i", 0.5, 0, 0.1977], ["B", "2c", "1/3", "2/3", 0]], "relaxed_in": "r²SCAN", "before_relaxation": {"source": "a calculated one from the Open Quantum Materials Database", "space_group": "P6/mmm", "cell": {"a": 5.504, "c": 7.626}, "sites": [["Ca", "1a", 0, 0, 0], ["La", "1b", 0, 0, 0.5], ["Pd", "2d", "1/3", "2/3", 0.5], ["Pt", "6i", 0.5, 0, 0.1974], ["B", "2c", "1/3", "2/3", 0]]}}, "notes_on_the_results": {"notes": ["The formation energy is relative to fcc Ca, double hcp La, fcc Pd (ferromagnetic in r²SCAN, unlike the real metal; the moments lower that metal by about 10 meV per Pd atom), fcc Pt and α-rhombohedral B.", "No lower state came from starting with parallel or opposed spins."]}, "run_times": {"relaxation_and_ground_state": ["The learned potential PET-MAD, first guess at the structure, which DFT may not use (12 atoms): 12 s on 4 vCPUs (AMD EPYC).", "Our DFT code, r²SCAN single point, 10 runs (12 atoms): from 7 s (245 k-points, light settings) to 23 s (245 k-points, spin-polarised, light settings) on 4 vCPUs (AMD EPYC), summing to 2.2 min.", "Our DFT code, r²SCAN single point, 4 runs (24 atoms, spin-polarised, light settings): from 14 s (147 k-points) to 31 s (120 k-points) on 16 vCPUs (AMD EPYC), summing to 91 s.", "Our DFT code, r²SCAN relaxation, 2 runs (12 atoms): 10 s (567 k-points, 4 steps) and 11 s (245 k-points, 5 steps) on 16 vCPUs (AMD EPYC).", "Our DFT code, r²SCAN single point with band energies (12 atoms, 294 k-points, bands at 109 k-points): 11 s on 16 vCPUs (AMD EPYC).", "Our DFT code, r²SCAN single point with density of states (12 atoms, 108 k-points, 864-point k-mesh for the density of states): 19 s on 4 vCPUs (AMD EPYC).", "Our DFT code, r²SCAN+SOC single point with density of states (12 atoms, 108 k-points, 864-point k-mesh for the density of states): 24 s on 16 vCPUs (AMD EPYC).", "Together these used 50 vCPU-minutes."]}}